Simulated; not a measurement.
{"formula": "GdMnGe", "space_group": "Pnma", "property": "altermagnetism and spin splitting", "method": {"name": "r²SCAN", "program": "dft", "known_error": "Its classing of a given order agreed with a second analysis for all 137 antiferromagnets in our tests, so it is as sure as the calculated order and structure."}, "notes": ["The remaining notes are on the crystal's structure and ground state.", "A real form can lie above another if it is made at high pressure or temperature. DFT can also misrank two forms, as r²SCAN puts rutile above anatase, and hcp Co above bcc.", "A non-collinear magnetic order, of which none was calculated, may be lower.", "r²SCAN can give a metal moments that are too large, or that the real one lacks, and can choose the wrong order.", "r²SCAN's large moments on Mn made several metals' volumes over 5% too large in our tests."], "caution": "The crystal's structure or ground state is in some doubt; see the notes after the results.", "values": {"is_altermagnet": false, "largest_spin_moment_within_a_sphere_μB": 7.26, "best_other_order_less_best_altermagnet_meV_per_magnetic_atom": -33}, "structure": {"cell": {"a": 7.196, "b": 4.183, "c": 8.15}, "sites": [["Gd", "4c", 0.0194, 0.25, 0.1746], ["Mn", "4c", 0.1403, 0.25, 0.5586], ["Ge", "4c", 0.2794, 0.25, 0.8806]], "relaxed_in": "r²SCAN", "starting_structure": "a measured one from the Crystallography Open Database"}, "ground_state": {"method": "r²SCAN", "program": "dft", "energy_above_hull_meV_per_atom": 10, "magnetic_order": "antiferromagnetic"}, "notes_on_the_results": {"notes": ["In the calculated order, Mn spins are opposed in all of the Mn–Mn pairs at 3.06 Å and in none at 4.18 Å. In the calculated order, Gd spins are parallel out to 3.54 Å, and opposed in half of the Gd–Gd pairs at 3.80 Å and in none at 4.18 Å. The real crystal's pattern can be another.", "It isn't an altermagnet, since a translation takes one spin's atoms to the other's, which makes the two spins' bands the same at every k-point. Of the orders that were searched, the best altermagnet lies 33 meV per Gd or Mn atom higher. That compares the best order of each sort on the structure and k-points of the search's rougher runs, and so leaves out what each gains by relaxing.", "The remaining notes are on the crystal's structure and ground state.", "The crystal lies 10 meV per atom above another structure of this formula, one built by analogy with a form of GdMnSi, in space group P4/nmm.", "In its magnetic order, a distortion shifts atoms by up to 0.01 Å, which is averaged out in the structure that is given."]}}